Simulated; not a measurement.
{"formula": "Y2InGe2", "space_group": "Cmmm", "property": "relaxed structure and formation energy", "method": {"name": "r²SCAN", "program": "dft", "known_error": "On alloys and other crystals with few anions or none in our tests, it missed measured formation enthalpies by 0.05 eV per atom and volumes by 1.5% on average. Its competing phases and elements may have used any of our builds. Put on one zero, their energies agreed within 0.13 meV per atom in nine of ten, but about one magnetic run in fifty ended in another state."}, "notes": ["A learned potential took the relaxation's first steps, and DFT finished it. No distortion of lower symmetry was looked for, except any that an order of spins or orbitals brings, so the crystal may be unstable against one.", "The hull is built from a list of measured and predicted phases of these elements, in the same method. Most of those were relaxed by a learned potential and then loosely by DFT, which in a few left the potential's cell as it was.", "In our tests the cohesive energies of 22 transition metals missed by 0.4 eV per atom on average, and a compound carries its elements' errors in proportion.", "The states at the Fermi level are averaged over about 0.1 eV.", "The formation energy is relative to hcp Y (ferromagnetic in r²SCAN, unlike the real metal; the moments lower that metal by about 40 meV per Y atom), tetragonal In and diamond Ge."], "values": {"formation_energy_eV_per_atom": -0.731, "energy_above_hull_meV_per_atom": 77, "cohesive_energy_eV_per_atom": 4.41, "band_gap_eV": 0.0, "states_at_fermi_level_per_eV_per_atom": 0.36, "unenhanced_sommerfeld_coefficient_mJ_per_K2_per_mol_of_atoms": 0.85, "density_g_per_cm3": 6.2, "volume_Å3_per_atom": 23.44, "magnetic_order": "none", "dimensions_of_bonding": 3, "is_polar": false, "nearest_neighbours_Å": {"Ge–Ge": 2.53, "In–Ge": 2.86, "Y–Ge": 2.95}, "neighbours": {"Y": "6 Ge (4 at 2.95 and 2 at 3.23 Å) and 4 In at 3.46 Å", "In": "2 Ge at 2.86 Å (180° apart) and 8 Y at 3.46 Å", "Ge": "2 Ge at 2.53 Å (100° apart), 1 In at 2.86 Å and 6 Y (4 at 2.95 and 2 at 3.23 Å)"}, "shortest_distances_of_other_pairs_Å": {"Y–Y": 3.87, "In–In": 3.87}, "lowest_mixture_of_other_formulas": [{"formula": "YGe", "space_group": "Cmcm", "share_of_atoms": 0.4, "formation_energy_eV_per_atom": -0.977, "structure_is_from": "the Materials Project"}, {"formula": "Y2Ge3", "space_group": "Fmmm", "share_of_atoms": 0.333, "formation_energy_eV_per_atom": -0.826, "structure_is_from": "our own calculations"}, {"formula": "YIn3", "space_group": "Pm-3m", "share_of_atoms": 0.267, "formation_energy_eV_per_atom": -0.528, "structure_is_from": "the Materials Project"}], "energy_above_that_mixture_meV_per_atom": 76}, "structure": {"cell": {"a": 3.867, "b": 14.712, "c": 4.121}, "sites": [["Y", "4i", 0, 0.1361, 0], ["In", "2c", 0.5, 0, 0.5], ["Ge", "4j", 0, 0.3054, 0.5]], "relaxed_in": "r²SCAN", "before_relaxation": {"source": "a calculated one from the Alexandria database", "space_group": "Cmmm", "cell": {"a": 3.89, "b": 14.804, "c": 4.131}, "sites": [["Y", "4i", 0, 0.1365, 0], ["In", "2c", 0.5, 0, 0.5], ["Ge", "4j", 0, 0.3059, 0.5]]}}, "notes_on_the_results": {"notes": ["The crystal lies 77 meV per atom above another structure of this formula, one from the Materials Project in space group P4/mbm. That structure has a formation energy of −0.808 eV per atom and 22.8 Å³ per atom, and is listed with 10 atoms in its primitive cell. On its own mesh of k-points, that structure's gap is zero in r²SCAN.", "No lower state came from starting with parallel spins."]}, "run_times": {"relaxation_and_ground_state": ["The learned potential PET-MAD, first guess at the structure, which DFT may not use (5 atoms): 10 s on 4 vCPUs (Intel Xeon).", "r²SCAN single point, 5 runs (5 atoms): from 7 s (280 k-points, light settings) to 16 s (800 k-points) on 4 vCPUs (Intel Xeon), summing to 57 s.", "r²SCAN relaxation (5 atoms, 336 k-points, 5 steps): 15 s on 4 vCPUs (Intel Xeon).", "r²SCAN relaxation (5 atoms, 800 k-points, 4 steps): 10 s on 16 vCPUs (Intel Xeon).", "r²SCAN single point with band energies (5 atoms, 400 k-points, bands at 302 k-points): 13 s on 4 vCPUs (Intel Xeon).", "Together these used 9.0 vCPU-minutes."]}}